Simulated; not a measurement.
{"material": "amorphous SiO₂/largely crystalline HfO₂ with an oxide layer of Po", "family": "dipole layers between amorphous silica and largely crystalline hafnia", "design": {"dopant": "Po", "codopant": null, "share": 50}, "added_cations_1e14_per_cm2": {"Po": 7.26}, "method": "Learned potentials made this structure. NEP89 quenched the two films, and PET-MAD relaxed them, and then, with every mass set to 25 u, melted the middle of the stack at 5000 K, held it at 3200 K for 4.5 ps, cooled it to 1400 K in 9 ps and then to 100 K, and relaxed it. r²SCAN at 500 eV (PAW, Γ point, dipole correction) then relaxed it for up to 12 steps, towards 0.12 eV/Å. Atoms tagged 0 stayed where the potentials put them, and those tagged 2 moved as one body. The undoped stacks' and crystalline oxides' values were calculated beforehand in the DFT code, with the same PAW files. A threshold shift is the vacuum step of a blank, which is the same stack with a layer of HfO₂, less this stack's.", "check_against_measurements": "This method missed its check: for six elements, differences between mean shifts were 0.32 V off, where 0.25 was allowed and predicting no change gives 0.44. That supports a large change's direction, and not its size. The other quantities are unchecked. No measured shift was compared for Po.", "limits": "There is no silicon channel, gate metal or fixed charge, and the layer was put at the interface by hand. The potentials have no explicit long-range electrostatics. PET-MAD's energies favour large dipoles more than r²SCAN's do, so it probably exaggerates differences between layers. The slab's free faces can set its gap. The melt's height is fixed by an assumed volume for each oxide, which the added thickness mostly repeats.", "note": "This is one small glass. Its step scatters from glass to glass by 0.6 to 1.2 V, depending on the layer, so only the mean of many is a prediction. A state's shares are as the DFT code divides it among the atoms, and another division would give other shares.", "zero_of_the_shifts": "The blank only adds HfO₂ to HfO₂, which should shift nothing, yet its vacuum step lies 0.26 ± 0.05 V from that of the stack with no layer, for an unknown cause. So the zero of these shifts is unsure by about that much, and those from the blank were mostly more negative than the measured ones.", "threshold_shift_of_all_cells_V": {"mean": -0.785, "standard_error": 0.059, "cells": 126, "mean_from_the_stack_with_no_layer": -0.517}, "r2SCAN": {"vacuum_step_hafnia_less_silica_eV": -0.514, "slab_gap_eV": 3.146, "highest_filled_state_shares": {"O": 0.95, "Si": 0.0, "Hf": 0.05, "Po": 0.0}, "lowest_empty_state_shares": {"O": 0.51, "Si": 0.03, "Hf": 0.03, "Po": 0.44}, "threshold_shift_V": -0.855, "largest_force_left_eV_per_angstrom": 0.16, "dopants": {"Po": {"effective_coordination_number": 3.82, "oxygen_bond_angstrom": 2.085, "share_of_its_oxygens_on_Si": 0.38, "share_of_its_oxygens_on_Hf": 0.46}}, "Si_O_Si_bridges": 40, "oxygens_on_one_Si": 16, "O_O_bonds": 0}, "structure_from_the_learned_potentials": {"cell_angstrom": [10.5, 10.5, 30.0], "elements": "O O Si O O O O Si Si O O Si O O O Si O O Si Si Si O O Si O O O Si O O Si Si O O O O O Si Si O O O Si Si O O Si O O Si O O O O O O O O O Si O Si Si O O O O Si Si O O Si Hf O O O Hf Hf O O O Hf O Hf O Hf Hf O O Hf Hf O O O O Hf O O O O Hf Hf O Hf Hf O O O O O O O O O Hf Hf Hf Hf O O O O O Hf O O Hf O O O O Hf O O O Hf Hf O O O Hf O O O O O O O O O Po O O Po O Po O Po O Po O O Po O Po Po O O", "tags": "100010111010110001101101111100110011101101010001000101011110010100001000112212121111212222222122211212122112112211121222122111111112122211221221111111111111111111111111", "positions_angstrom": [[5.986, 1.887, 10.652], [0.514, 7.755, 8.18], [7.578, 5.099, 6.218], [5.448, 2.96, 7.573], [6.463, 6.403, 16.379], [6.96, 9.418, 6.001], [0.414, 3.824, 16.71], [8.855, 3.321, 11.762], [3.348, 0.129, 9.667], [1.35, 4.02, 5.634], [7.152, 8.924, 13.918], [0.034, 3.964, 6.619], [6.494, 0.611, 16.195], [5.462, 9.117, 20.766], [3.249, 5.728, 5.864], [6.077, 6.374, 8.472], [7.47, 6.648, 5.645], [10.12, 6.116, 10.165], [9.095, 0.496, 10.356], [3.808, 7.034, 6.629], [4.994, 3.131, 11.167], [8.015, 4.504, 11.025], [5.039, 7.69, 5.8], [7.205, 4.988, 16.698], [1.567, 5.799, 11.933], [7.61, 10.286, 10.573], [3.681, 2.662, 11.903], [6.733, 5.43, 11.397], [6.71, 7.757, 7.905], [0.316, 5.029, 7.81], [6.235, 0.435, 9.926], [1.281, 9.745, 11.552], [4.504, 6.445, 8.003], [2.979, 3.756, 7.705], [10.382, 3.901, 11.718], [2.411, 0.278, 10.984], [8.889, 1.95, 10.971], [4.164, 3.02, 8.53], [10.492, 5.524, 11.659], [10.281, 10.179, 11.096], [4.05, 3.232, 5.382], [2.104, 6.246, 9.458], [5.555, 2.891, 5.966], [1.677, 9.164, 19.766], [9.461, 0.794, 8.812], [3.743, 1.508, 8.938], [9.966, 0.881, 7.283], [4.844, 10.04, 10.094], [0.534, 10.145, 6.97], [2.902, 4.169, 6.114], [2.411, 9.718, 8.71], [6.238, 6.21, 10.058], [6.595, 4.036, 5.454], [5.706, 4.324, 11.995], [0.008, 2.388, 7.006], [2.657, 3.195, 14.896], [6.937, 6.577, 12.524], [3.814, 6.931, 11.679], [1.584, 8.261, 11.021], [0.559, 6.25, 8.821], [9.084, 4.483, 6.053], [1.057, 8.768, 14.338], [1.488, 8.949, 7.624], [4.53, 3.89, 9.807], [8.576, 0.774, 6.473], [6.12, 1.372, 5.791], [6.996, 5.216, 7.754], [7.029, 0.372, 6.727], [2.391, 6.838, 10.959], [2.605, 8.134, 6.738], [6.599, 0.377, 8.352], [6.583, 7.89, 6.281], [2.39, 3.18, 16.938], [0.366, 9.353, 20.661], [6.556, 5.485, 24.61], [1.637, 0.237, 22.804], [7.885, 3.69, 19.704], [2.748, 8.984, 23.086], [1.777, 7.322, 14.235], [9.414, 3.735, 22.606], [4.039, 6.04, 18.853], [4.685, 6.945, 17.22], [1.542, 9.804, 13.161], [4.262, 4.011, 20.36], [4.114, 1.987, 24.575], [2.874, 10.412, 16.957], [0.162, 0.234, 24.191], [4.167, 0.238, 22.61], [9.362, 1.986, 24.566], [2.751, 1.987, 23.095], [7.998, 5.484, 23.082], [9.361, 5.49, 24.562], [6.557, 8.98, 24.611], [3.63, 2.091, 20.923], [1.305, 1.985, 24.618], [5.412, 0.231, 24.195], [4.164, 3.734, 22.611], [2.916, 8.672, 20.768], [9.958, 3.355, 19.277], [6.883, 3.732, 22.803], [4.614, 7.098, 20.479], [5.411, 7.232, 24.189], [0.888, 2.067, 21.03], [5.412, 3.733, 24.196], [8.0, 1.984, 23.088], [6.013, 7.541, 18.922], [8.192, 5.462, 20.888], [1.634, 3.735, 22.805], [5.47, 5.468, 21.024], [9.96, 8.688, 13.974], [9.412, 7.234, 22.599], [6.884, 0.233, 22.801], [5.216, 10.444, 13.111], [8.324, 4.898, 15.428], [1.097, 4.03, 20.392], [0.159, 3.735, 24.194], [5.946, 2.057, 17.551], [2.748, 5.486, 23.088], [1.304, 5.487, 24.612], [9.416, 0.238, 22.604], [4.683, 7.484, 14.298], [4.162, 7.232, 22.605], [6.557, 1.981, 24.615], [4.118, 0.244, 20.429], [1.296, 9.391, 15.824], [6.148, 3.77, 16.551], [9.984, 0.825, 20.671], [3.419, 5.743, 16.092], [3.89, 1.836, 17.312], [2.493, 10.492, 19.199], [2.478, 3.737, 18.954], [0.159, 7.234, 24.186], [8.162, 8.853, 20.974], [1.631, 7.235, 22.794], [4.114, 8.982, 24.561], [7.998, 8.983, 23.081], [9.882, 2.155, 17.616], [8.26, 1.938, 20.945], [6.882, 7.234, 22.793], [1.306, 8.981, 24.611], [9.354, 7.013, 20.497], [9.363, 8.985, 24.556], [4.112, 5.487, 24.566], [7.924, 4.949, 18.13], [1.248, 8.376, 18.376], [3.969, 8.758, 17.318], [2.76, 5.28, 21.048], [9.203, 2.038, 15.665], [9.759, 7.14, 16.159], [9.867, 0.438, 18.699], [9.869, 3.704, 14.78], [5.869, 3.287, 19.352], [9.655, 6.049, 12.94], [6.963, 9.3, 19.336], [3.621, 0.167, 15.24], [3.292, 5.974, 14.068], [8.881, 7.875, 18.704], [5.568, 8.376, 12.646], [7.903, 2.222, 18.145], [3.383, 1.591, 13.734], [5.504, 0.558, 19.061], [5.271, 2.278, 14.19], [6.77, 0.863, 14.226], [0.35, 5.87, 20.223], [10.036, 8.818, 17.277], [8.556, 7.223, 14.356], [1.35, 1.466, 17.085], [8.401, 3.035, 13.282]]}, "structure_after_r2SCAN": {"cell_angstrom": [10.5, 10.5, 30.0], "elements": "O O Si O O O O Si Si O O Si O O O Si O O Si Si Si O O Si O O O Si O O Si Si O O O O O Si Si O O O Si Si O O Si O O Si O O O O O O O O O Si O Si Si O O O O Si Si O O Si Hf O O O Hf Hf O O O Hf O Hf O Hf Hf O O Hf Hf O O O O Hf O O O O Hf Hf O Hf Hf O O O O O O O O O Hf Hf Hf Hf O O O O O Hf O O Hf O O O O Hf O O O Hf Hf O O O Hf O O O O O O O O O Po O O Po O Po O Po O Po O O Po O Po Po O O", "tags": "100010111010110001101101111100110011101101010001000101011110010100001000112212121111212222222122211212122112112211121222122111111112122211221221111111111111111111111111", "positions_angstrom": [[5.976, 1.883, 10.657], [0.514, 7.755, 8.18], [7.578, 5.099, 6.218], [5.448, 2.96, 7.573], [6.308, 6.251, 16.433], [6.96, 9.418, 6.001], [0.251, 3.675, 16.769], [8.837, 3.304, 11.775], [3.339, 0.13, 9.675], [1.35, 4.02, 5.634], [7.14, 8.852, 13.934], [0.034, 3.964, 6.619], [6.333, 0.449, 16.226], [5.332, 8.914, 20.835], [3.249, 5.728, 5.864], [6.077, 6.374, 8.472], [7.47, 6.648, 5.645], [10.127, 6.087, 10.164], [9.078, 0.496, 10.349], [3.808, 7.034, 6.629], [4.966, 3.115, 11.174], [7.998, 4.477, 11.02], [5.039, 7.69, 5.8], [7.036, 4.835, 16.752], [1.58, 5.771, 11.906], [7.594, 10.288, 10.576], [3.676, 2.623, 11.92], [6.721, 5.405, 11.392], [6.71, 7.757, 7.905], [0.316, 5.029, 7.81], [6.224, 0.441, 9.921], [1.245, 9.735, 11.563], [4.504, 6.445, 8.003], [2.979, 3.756, 7.705], [10.361, 3.89, 11.766], [2.398, 0.247, 10.996], [8.888, 1.951, 10.955], [4.164, 3.02, 8.53], [10.494, 5.511, 11.669], [10.253, 10.171, 11.092], [4.05, 3.232, 5.382], [2.102, 6.263, 9.442], [5.555, 2.891, 5.966], [1.56, 8.905, 19.775], [9.461, 0.794, 8.812], [3.743, 1.508, 8.938], [9.966, 0.881, 7.283], [4.836, 10.044, 10.093], [0.534, 10.145, 6.97], [2.902, 4.169, 6.114], [2.411, 9.718, 8.71], [6.239, 6.21, 10.058], [6.595, 4.036, 5.454], [5.681, 4.315, 11.996], [0.008, 2.388, 7.006], [2.552, 3.128, 14.988], [6.939, 6.541, 12.518], [3.799, 6.994, 11.647], [1.526, 8.247, 11.038], [0.559, 6.25, 8.821], [9.084, 4.483, 6.053], [0.963, 8.768, 14.356], [1.488, 8.949, 7.624], [4.52, 3.884, 9.81], [8.576, 0.774, 6.473], [6.12, 1.372, 5.791], [6.996, 5.216, 7.754], [7.029, 0.372, 6.727], [2.378, 6.847, 10.949], [2.605, 8.134, 6.738], [6.599, 0.377, 8.352], [6.583, 7.89, 6.281], [2.205, 3.014, 17.024], [0.224, 9.085, 20.64], [6.403, 5.246, 24.652], [1.484, -0.002, 22.846], [7.724, 3.503, 19.781], [2.595, 8.744, 23.128], [1.715, 7.342, 14.158], [9.26, 3.496, 22.648], [3.782, 6.024, 18.884], [4.57, 6.88, 17.309], [1.436, 9.821, 13.179], [4.092, 3.738, 20.462], [3.96, 1.748, 24.617], [2.774, 10.307, 16.95], [0.008, -0.006, 24.234], [4.014, -0.002, 22.652], [9.209, 1.747, 24.608], [2.598, 1.747, 23.137], [7.844, 5.245, 23.125], [9.207, 5.25, 24.604], [6.404, 8.74, 24.653], [3.432, 1.833, 20.968], [1.151, 1.746, 24.66], [5.259, -0.008, 24.237], [4.011, 3.494, 22.653], [2.782, 8.457, 20.805], [9.788, 3.182, 19.307], [6.73, 3.493, 22.846], [4.503, 6.883, 20.541], [5.258, 6.992, 24.231], [0.681, 1.809, 21.041], [5.258, 3.493, 24.238], [7.846, 1.744, 23.13], [5.91, 7.355, 18.979], [8.041, 5.257, 20.926], [1.481, 3.495, 22.847], [5.316, 5.219, 21.023], [9.86, 8.675, 14.046], [9.258, 6.994, 22.641], [6.731, -0.006, 22.843], [5.188, 10.37, 13.125], [8.163, 4.757, 15.488], [0.923, 3.798, 20.466], [0.006, 3.495, 24.236], [5.793, 1.896, 17.629], [2.594, 5.247, 23.131], [1.15, 5.248, 24.654], [9.262, -0.001, 22.646], [4.649, 7.519, 14.242], [4.009, 6.993, 22.647], [6.403, 1.742, 24.657], [3.955, -0.0, 20.476], [1.203, 9.314, 15.864], [5.983, 3.606, 16.612], [9.8, 0.544, 20.704], [3.317, 5.827, 16.046], [3.736, 1.688, 17.358], [2.339, 10.252, 19.206], [2.324, 3.527, 19.024], [0.006, 6.995, 24.228], [8.033, 8.679, 21.005], [1.477, 6.996, 22.836], [3.961, 8.743, 24.603], [7.844, 8.744, 23.123], [9.707, 1.975, 17.675], [8.101, 1.695, 20.961], [6.728, 6.994, 22.835], [1.152, 8.742, 24.653], [9.215, 6.81, 20.54], [9.21, 8.746, 24.598], [3.959, 5.248, 24.608], [7.751, 4.75, 18.186], [1.167, 8.071, 18.406], [3.93, 8.717, 17.329], [2.603, 5.013, 21.092], [9.041, 1.919, 15.688], [9.7, 6.984, 16.139], [9.682, 0.214, 18.696], [9.706, 3.609, 14.881], [5.709, 3.078, 19.408], [9.667, 6.072, 12.933], [6.81, 9.133, 19.41], [3.483, 0.111, 15.208], [3.245, 6.04, 14.069], [8.771, 7.67, 18.728], [5.594, 8.346, 12.632], [7.744, 2.021, 18.194], [3.308, 1.595, 13.791], [5.355, 0.367, 19.132], [5.212, 2.228, 14.247], [6.66, 0.784, 14.3], [0.194, 5.648, 20.302], [9.96, 8.584, 17.366], [8.527, 7.15, 14.356], [1.19, 1.305, 17.129], [8.358, 2.996, 13.277]]}, "run_times": ["melt and quench of 2 cells with the learned potential PET-MAD, 64 runs (168 atoms): 2,073 to 5,626 s each on 4 vCPUs (AMD EPYC, Intel Xeon).", "r²SCAN relaxation, 128 runs (168 atoms): 518 to 2,267 s each on 16 vCPUs (AMD EPYC, Intel Xeon).", "HSE06 single point, 4 runs (168 atoms): 678 to 897 s each on 16 vCPUs (AMD EPYC)."]}